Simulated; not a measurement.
{"formula": "LaCe3O4", "space_group": "Pm-3m", "property": "magnetic ground state among collinear orders", "method": {"name": "r²SCAN+U (U = 1 eV on Ce)", "program": "dft", "known_error": "On oxides and halides of Ce and uranium we have tested it on only two measured magnets, which are too few to give its error."}, "notes": ["The moments are spins alone, and a site's is that within a sphere whose radius is about 0.4 of its atom's shortest bond.", "The electrons with a U may settle in several states, and this is the lowest that a search found in this cell. The moment on Ce is the spin alone, without the orbital moment, which opposes the spin and is usually larger."], "caution": "Some of these results are doubtful; see the notes after them.", "values": {"magnetic_order": "antiferromagnetic", "kind_of_order_is_decided_in_this_method": false, "net_moment_μB_per_formula_unit": 0.0, "site_moments_μB": {"Ce": [0.93, -0.93]}, "list_of_orders": [{"order": "spins opposed in 2/3 of the Ce–Ce pairs at 3.60 Å and none at 5.09 Å", "energy_meV_per_magnetic_atom": -25}, {"order": "the ground state's order (spins opposed in 2/3 of the Ce–Ce pairs at 3.60 Å and 1/3 at 5.09 Å)", "energy_meV_per_magnetic_atom": -24}, {"order": "spins opposed in half of the Ce–Ce pairs at 3.60 Å and all at 5.09 Å", "energy_meV_per_magnetic_atom": -23}, {"order": "spins opposed in 1/3 of the Ce–Ce pairs at 3.60 Å and 1/3 at 5.09 Å", "energy_meV_per_magnetic_atom": -13.0}, {"order": "parallel spins", "energy_meV_per_magnetic_atom": 0}]}, "structure": {"cell": {"a": 5.086}, "sites": [["La", "1a", 0, 0, 0], ["Ce", "3c", 0, 0.5, 0.5], ["O", "1b", 0.5, 0.5, 0.5], ["O", "3d", 0.5, 0, 0]], "relaxed_in": "r²SCAN+U (U = 1 eV on Ce)", "starting_structure": "a calculated one from the Alexandria database"}, "ground_state": {"method": "r²SCAN+U", "program": "dft", "energy_above_hull_meV_per_atom": 6}, "notes_on_the_results": {"notes": ["By their coarse meshes of k-points, the list's energies can be several meV off.", "The magnetic order is undecided, since the lowest states are too close to rank with confidence. One of them has a net moment of 0.9 μB per formula unit, and the values are for another. Spins are opposed in 2/3 of the Ce–Ce pairs at 3.60 Å and in 1/3 at 5.09 Å. The pairs that O bridges at over 140° are Ce–O–Ce at 5.09 Å (180°), 1/3 opposed.", "This is the lowest state found from six collinear starts. The list's distances and energies, per Ce, are from rougher runs with fewer k-points, on the structure relaxed from parallel spins. With the full k-points, and relaxed only where that promised a gain, this state lies 24 meV per Ce below parallel spins. Relaxing this order promised next to no gain, so its structure is the one to which the parallel start relaxed. The order that is lowest in the list ends 2.1 meV per Ce above this one. The list leaves out the state without moments, which lies at +334.", "The crystal comes out as a metal with its U, which suits insulators: a U favours moments, and an order of charges or orbitals that would open a gap can be missed."]}}